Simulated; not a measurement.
{"formula": "Cs4VS4", "space_group": "P4_2/nmc", "property": "magnetic ordering temperature, exchange couplings and magnons", "method": {"name": "r²SCAN+rVV10 fit to collinear orders' energies, with a classical Monte Carlo", "program": "The DFT code and UppASD 6.0.2", "known_error": "On insulators in our tests, it came within a quarter of the measured ordering temperature for 8 of 17, and was mostly too high."}, "notes": ["These values belong to the calculated collinear order, which may well not be the real one, and another order would have others.", "The couplings are from the energies of collinear orders, with the relaxed crystal held. 7 runs were made, in cells of up to 36 atoms. The k-meshes have 16 to 36 points.", "The Curie–Weiss temperature is much rougher than an ordering temperature, and can have the wrong sign where couplings compete.", "A coupling's neighbours are the number of such pairs that an atom of its first site has, on average.", "With the same couplings, quantum spins S would have mean-field and Curie–Weiss temperatures (S + 1)/S times as large as these classical ones.", "The remaining notes are on the crystal's structure and ground state.", "Without a U, the gap in r²SCAN+rVV10 of a compound with moments on an open d shell can be several times too narrow.", "r²SCAN+rVV10 can choose the wrong magnetic order, or give one to a crystal that really has none."], "caution": "Some of these results are doubtful; see the notes after them.", "structure": {"origin_choice": 2, "cell": {"a": 9.471, "c": 7.192}, "sites": [["Cs", "8g", 0.25, 0.0321, 0.606], ["V", "2a", 0.75, 0.25, 0.75], ["S", "8g", 0.25, 0.5524, 0.0823]], "relaxed_in": "r²SCAN+rVV10", "starting_structure": "a calculated one from the Alexandria database"}, "values": {"curie_temperature_K": 3.9, "mean_field_temperature_K": 5.3, "curie_weiss_temperature_K": 5.3, "model_keeps_the_order": true, "magnon_bandwidth_meV": 6.1, "spin_wave_stiffness_meV_Å2": 24, "exchange_stiffness_pJ_per_m": 0.03, "mean_spins_with_what_they_induce_μB": {"V": 1.0}, "chief_couplings": [{"pair": "V–V", "distance_Å": 7.19, "neighbours": 2, "J_meV": -0.08}, {"pair": "V–V", "distance_Å": 7.6, "neighbours": 8, "J_meV": 0.19}]}, "ground_state": {"method": "r²SCAN+rVV10", "program": "dft", "energy_above_hull_meV_per_atom": 0, "magnetic_order": "ferromagnetic", "kind_of_order_is_decided_in_this_method": false}, "notes_on_the_results": {"notes": ["They are fitted to E = −Σ J e·e over pairs of unit vectors, so a positive J favours parallel spins. There are 2 couplings, out to 7.6 Å, which take in those of longer bonds. The fit misses the energies by 0.04 meV per spin, where those energies span 1.6 meV per spin. So large a misfit could hide weak couplings that matter, so the results are rough.", "All of one atom's couplings add up to: V +1.37 meV.", "In the model this order is stable against every small turn, so no spiral, canting or other order lies lower.", "The magnons are from linear spin-wave theory without anisotropy. Their stiffness is the geometric mean of three principal values that run from 11 to 34 meV Å².", "The remaining notes are on the crystal's structure and ground state.", "The magnetic order is undecided, since the lowest states are too close to rank with confidence. The spins lie 7.2 Å or more apart and hardly couple, so they would be paramagnetic at all but the lowest temperatures.", "The gap depends on the order: in r²SCAN+rVV10 and on the same k-points, another state, with opposed spins and no net moment, has a gap that is 0.16 eV wider."]}, "run_times": {"this_property": ["r²SCAN+rVV10 single point, 7 runs (spin-polarised): from 14 s (18 atoms, 36 k-points) to 45 s (36 atoms, 16 k-points) on 16 vCPUs (Intel Xeon), summing to 3.2 min.", "UppASD, classical Heisenberg Monte Carlo temperature scan with the model's ground state and spin waves (2 spins and 10 couplings per cell, supercells of some thousands of spins): 28 s on 16 vCPUs (AMD EPYC).", "Together these used 58 vCPU-minutes."]}}